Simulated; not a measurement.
{"formula": "Ti3Nb2MoB4", "space_group": "Amm2", "property": "Bader charges", "method": {"name": "r²SCAN, with Bader's analysis of the density", "program": "our DFT code", "known_error": "In our tests on over 100 crystals, our DFT code's and VASP's mean charges of an element differed by 0.01 e in the median, and by about 0.3 e at most, in perchlorates, where our DFT code's match a calculation with all the electrons."}, "notes": ["Sites are numbered by element in the order of the structure's list, and are given only where an element's atoms differ by 0.05 e or more.", "A Bader charge is not an oxidation state: in a salt it's usually smaller, and in an alloy it also counts how the atoms share the space.", "Our own script averages the atoms' charges, and gives any maximum of the density on a bond between two like atoms of a non-metal or metalloid to those atoms.", "Electrons between the atoms, as in an electride, count as an atom's unless the density has a maximum there."], "values": {"mean_charges_e": {"Ti": 1.16, "Nb": 0.8, "Mo": 0.29, "B": -1.34}, "charges_of_unlike_sites_e": {"Ti1": 1.27, "Ti2": 1.11, "B1": -1.26, "B2": -1.43, "B3": -1.34}, "mean_basin_volumes_Å3": {"Ti": 10.0, "Nb": 14.1, "Mo": 15.1, "B": 11.3}}, "structure": {"cell": {"a": 3.219, "b": 8.599, "c": 8.56}, "sites": [["Ti", "2a", 0, 0, 0], ["Ti", "4e", 0.5, 0.2478, 0.4251], ["Nb", "4d", 0, 0.1797, 0.6754], ["Mo", "2a", 0, 0, 0.355], ["B", "2b", 0.5, 0, 0.5673], ["B", "2b", 0.5, 0, 0.7828], ["B", "4e", 0.5, 0.104, 0.1787]], "relaxed_in": "r²SCAN", "starting_structure": "a calculated one, made by putting other elements into a structure from the Materials Project or the Crystallography Open Database and relaxing it with the learned potential PET-OMat"}, "ground_state": {"method": "r²SCAN", "program": "our DFT code", "energy_above_hull_meV_per_atom": 32, "magnetic_order": "none"}, "run_times": {"this_property": ["Our DFT code, r²SCAN single point with Bader charges (10 atoms, 704 k-points): 58 s on 4 vCPUs (AMD EPYC)."]}}